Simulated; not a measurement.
{"series": "Wet etching of SiF₃–CH₂Cl, with 3 further water molecules", "what_changes": "the etchant", "about": "These values are gathered from the members' own records, and the series may have further members that aren't given here. A pair of members is compared in the methods that have both. The methods disagree on it if two put it in opposite orders, each by more than any stated margin, and it's otherwise too close to tell if one is within that margin. Signs are counted likewise. A percentage is null where the mean size is within the margin. Agreement between methods doesn't show that they're right.", "quantities": [{"quantity": "the free-energy barrier at 25 °C, in kJ/mol, as the largest rise from the separate reactants, their complex or an intermediate", "methods_and_checks": ["Each cluster is a free molecule, whose name gives the bond that breaks after a dash, or as atoms 1 and 2 of its SMILES, and one step's rate isn't a film's etch rate. The functionals' values are def2-TZVPD single points by PySCF 2.15.1, in SMD water unless another continuum is named, on B3LYP-D4's structures, which a learned potential proposed, and with B3LYP-D4's vibrations. Any CCSD(T) is Psi4 1.11's DLPNO, with MP2's correction to the basis limit and ωB97M-V's solvation. The separate reactants are the cluster alone, and the etchant with its waters, each at 1 mol/L but for water, which is pure. Every method's barrier is along the path whose top is the lowest found by ωB97M-V, though it may start from a minimum beside that path, and every method's highest free energy is on that same path, which needn't be the lowest by the other methods. These calculations missed their check against measurements. ωB97M-V's barriers are 13 kJ/mol (17%) off on average for molecules in water, and order 49 of 53 clearly different pairs rightly, but its differences are about as far off as the measured ones are large. Against films' etch rates it's 27 kJ/mol (30%) off for Si, Ge and their compounds, and 44 (54%) too low for metals' oxides. It orders only 24 of 35 clear pairs of films rightly, and wrongly makes nitride faster than silica in dilute HF, and Ge slower than Si in H₂O₂.", {"for": ["OH⁻", "H₃O⁺ (hydrolysis)"], "about": "Water's own path also runs in such a bath, so a barrier above water's doesn't mean that this etchant slows the step."}, {"for": ["H₃O⁺ (hydrolysis)"], "about": "H₃O⁺ has to stay beside the bond, and one of its own few waters attacks, so its barrier is probably higher than in a bath. "}], "members": [{"member": "water", "note": "Associative.", "ωB97M-V": 134.8, "PBE0-D3(BJ)": 134.6, "r²SCAN-D4": 118.1, "LC-ωPBE-D3(BJ)": 138.6, "CCSD(T)": 148.8, "ωB97M-V in C-PCM": 140.3}, {"member": "OH⁻", "note": "Associative.", "ωB97M-V": 125.4, "PBE0-D3(BJ)": 123.9, "r²SCAN-D4": 111.6, "LC-ωPBE-D3(BJ)": 129.2, "CCSD(T)": 134.5, "ωB97M-V in C-PCM": 119.6}, {"member": "H₃O⁺ (hydrolysis)", "note": "Associative.", "PBE0-D3(BJ)": 174.0, "r²SCAN-D4": 159.1, "LC-ωPBE-D3(BJ)": 178.3, "CCSD(T)": 194.4, "ωB97M-V in C-PCM": 194.4}, {"member": "HF", "note": "Associative.", "ωB97M-V": 124.6, "PBE0-D3(BJ)": 133.0, "r²SCAN-D4": 111.8, "LC-ωPBE-D3(BJ)": 133.5, "CCSD(T)": 139.9, "ωB97M-V in C-PCM": 137.3}, {"member": "F⁻", "note": "Associative.", "ωB97M-V": 114.3, "PBE0-D3(BJ)": 111.5, "r²SCAN-D4": 99.8, "LC-ωPBE-D3(BJ)": 117.1, "CCSD(T)": 122.6, "ωB97M-V in C-PCM": 110.2}, {"member": "HF₂⁻", "note": "Associative.", "ωB97M-V": 85.8, "PBE0-D3(BJ)": 92.0, "r²SCAN-D4": 75.4, "LC-ωPBE-D3(BJ)": 94.7, "CCSD(T)": 94.0, "ωB97M-V in C-PCM": 85.7}]}, {"quantity": "the path's highest free energy above the separate reactants at 25 °C, in kJ/mol", "methods_and_checks": ["Each cluster is a free molecule, whose name gives the bond that breaks after a dash, or as atoms 1 and 2 of its SMILES, and one step's rate isn't a film's etch rate. The functionals' values are def2-TZVPD single points by PySCF 2.15.1, in SMD water unless another continuum is named, on B3LYP-D4's structures, which a learned potential proposed, and with B3LYP-D4's vibrations. Any CCSD(T) is Psi4 1.11's DLPNO, with MP2's correction to the basis limit and ωB97M-V's solvation. The separate reactants are the cluster alone, and the etchant with its waters, each at 1 mol/L but for water, which is pure. Every method's barrier is along the path whose top is the lowest found by ωB97M-V, though it may start from a minimum beside that path, and every method's highest free energy is on that same path, which needn't be the lowest by the other methods. These calculations missed their check against measurements. ωB97M-V's barriers are 13 kJ/mol (17%) off on average for molecules in water, and order 49 of 53 clearly different pairs rightly, but its differences are about as far off as the measured ones are large. Against films' etch rates it's 27 kJ/mol (30%) off for Si, Ge and their compounds, and 44 (54%) too low for metals' oxides. It orders only 24 of 35 clear pairs of films rightly, and wrongly makes nitride faster than silica in dilute HF, and Ge slower than Si in H₂O₂.", {"for": ["OH⁻", "H₃O⁺ (hydrolysis)"], "about": "Water's own path also runs in such a bath, so a barrier above water's doesn't mean that this etchant slows the step."}, {"for": ["H₃O⁺ (hydrolysis)"], "about": "H₃O⁺ has to stay beside the bond, and one of its own few waters attacks, so its barrier is probably higher than in a bath. "}], "members": [{"member": "water", "ωB97M-V": 134.8, "PBE0-D3(BJ)": 134.6, "r²SCAN-D4": 118.1, "LC-ωPBE-D3(BJ)": 138.6, "CCSD(T)": 148.8, "ωB97M-V in C-PCM": 140.3}, {"member": "OH⁻", "ωB97M-V": 55.2, "PBE0-D3(BJ)": 62.3, "r²SCAN-D4": 47.0, "LC-ωPBE-D3(BJ)": 64.4, "CCSD(T)": 67.5, "ωB97M-V in C-PCM": 44.4}, {"member": "H₃O⁺ (hydrolysis)", "PBE0-D3(BJ)": 174.0, "r²SCAN-D4": 159.1, "LC-ωPBE-D3(BJ)": 178.3, "CCSD(T)": 194.4, "ωB97M-V in C-PCM": 194.4}, {"member": "HF", "ωB97M-V": 124.6, "PBE0-D3(BJ)": 133.0, "r²SCAN-D4": 111.8, "LC-ωPBE-D3(BJ)": 133.5, "CCSD(T)": 139.9, "ωB97M-V in C-PCM": 137.3}, {"member": "F⁻", "ωB97M-V": 86.9, "PBE0-D3(BJ)": 90.4, "r²SCAN-D4": 72.5, "LC-ωPBE-D3(BJ)": 96.5, "CCSD(T)": 97.7, "ωB97M-V in C-PCM": 78.2}, {"member": "HF₂⁻", "ωB97M-V": 79.5, "PBE0-D3(BJ)": 87.7, "r²SCAN-D4": 62.0, "LC-ωPBE-D3(BJ)": 94.7, "CCSD(T)": 94.0, "ωB97M-V in C-PCM": 76.5}]}, {"quantity": "the free energy of the whole reaction with the neutral reagent, between separate molecules with no explicit water at 25 °C, in kJ/mol", "methods_and_checks": ["Each cluster is a free molecule, whose name gives the bond that breaks after a dash, or as atoms 1 and 2 of its SMILES, and one step's rate isn't a film's etch rate. The functionals' values are def2-TZVPD single points by PySCF 2.15.1, in SMD water unless another continuum is named, on B3LYP-D4's structures, which a learned potential proposed, and with B3LYP-D4's vibrations. Any CCSD(T) is Psi4 1.11's DLPNO, with MP2's correction to the basis limit and ωB97M-V's solvation. The separate reactants are the cluster alone, and the etchant with its waters, each at 1 mol/L but for water, which is pure.", "Against eight measured equilibria, ωB97M-V's net reactions are 28 kJ/mol (109%) too favourable for the four in which HF replaces a borate's OH, and 6 (47%) off on average for the rest.", {"for": ["HF"], "about": "Against the NBS tables (Wagman et al., J. Phys. Chem. Ref. Data 11, Suppl. 2, 1982), ωB97M-V in SMD hydrates a lone HF 14 kJ/mol (43%) too weakly, and a water 4 kJ/mol (16%) too strongly, which by itself makes the side with HF too high."}], "members": [{"member": "water", "ωB97M-V": -110.9, "PBE0-D3(BJ)": -106.2, "r²SCAN-D4": -115.2, "LC-ωPBE-D3(BJ)": -106.5, "CCSD(T)": -113.4, "ωB97M-V in C-PCM": -118.5}, {"member": "HF", "ωB97M-V": -122.6, "PBE0-D3(BJ)": -117.0, "r²SCAN-D4": -130.0, "LC-ωPBE-D3(BJ)": -116.0, "CCSD(T)": -127.7, "ωB97M-V in C-PCM": -127.8}], "agreement": {"margin": 4.0, "all methods": {"on_each_member's_sign": {"agree": 2, "disagree": 0}, "on_each_pair's_order": {"agree": 1, "disagree": 0}}, "PBE0-D3(BJ) against ωB97M-V": {"on_each_member's_sign": {"agree": 2, "disagree": 0}, "on_each_pair's_order": {"agree": 1, "disagree": 0}, "mean_difference": 5.15, "mean_absolute_difference_as_percent_of_the_mean_size": 4.4, "mean_absolute_difference_in_changes_between_members_as_percent_of_their_mean_size": 7.7}, "r²SCAN-D4 against ωB97M-V": {"on_each_member's_sign": {"agree": 2, "disagree": 0}, "on_each_pair's_order": {"agree": 1, "disagree": 0}, "mean_difference": -5.85, "mean_absolute_difference_as_percent_of_the_mean_size": 5.0, "mean_absolute_difference_in_changes_between_members_as_percent_of_their_mean_size": 26.5}, "LC-ωPBE-D3(BJ) against ωB97M-V": {"on_each_member's_sign": {"agree": 2, "disagree": 0}, "on_each_pair's_order": {"agree": 1, "disagree": 0}, "mean_difference": 5.5, "mean_absolute_difference_as_percent_of_the_mean_size": 4.7, "mean_absolute_difference_in_changes_between_members_as_percent_of_their_mean_size": 18.8}, "CCSD(T) against ωB97M-V": {"on_each_member's_sign": {"agree": 2, "disagree": 0}, "on_each_pair's_order": {"agree": 1, "disagree": 0}, "mean_difference": -3.8, "mean_absolute_difference_as_percent_of_the_mean_size": 3.3, "mean_absolute_difference_in_changes_between_members_as_percent_of_their_mean_size": 22.2}, "ωB97M-V in C-PCM against ωB97M-V": {"on_each_member's_sign": {"agree": 2, "disagree": 0}, "on_each_pair's_order": {"agree": 1, "disagree": 0}, "mean_difference": -6.4, "mean_absolute_difference_as_percent_of_the_mean_size": 5.5, "mean_absolute_difference_in_changes_between_members_as_percent_of_their_mean_size": 20.5}}}]}